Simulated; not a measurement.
{"formula": "AgRhMo2O8", "space_group": "P-3m1", "property": "band gap", "method": {"name": "HSE06, without phonons or spin–orbit coupling, but for the values that name the coupling", "program": "dft", "known_error": "In our tests on 13 compounds of Ru, Rh or Os without moments, to which it gave under 2.3 eV, HSE06's gap was always wider than the measured one, by 0.35 eV on average."}, "notes": ["If this gap lies between the filled and the empty d levels of Rh, excitations within that shell can absorb light far below it.", "HSE06's band edges were sought on its k-mesh, at points where the ground state's bands lie at or near their edges, and where its own levels pointed to a narrower gap. So a place that symmetry doesn't fix is usually taken from those bands, and is only rough.", "Coordinates of k are in the reciprocal axes of the conventional cell."], "values": {"band_gap_eV": 3.28, "gap_type": "indirect", "valence_top_at": "M", "conduction_bottom_at": "near k = (0.19, 0.2, 0.01)", "least_direct_gap_eV": 3.42, "least_direct_gap_at": "near k = (0.33, 0.15, 0.07)", "band_gap_with_spin_orbit_eV": 3.27}, "structure": {"cell": {"a": 5.683, "c": 6.39}, "sites": [["Ag", "1a", 0, 0, 0], ["Rh", "1b", 0, 0, 0.5], ["Mo", "2d", "1/3", "2/3", 0.2257], ["O", "2d", "1/3", "2/3", 0.9572], ["O", "6i", 0.1607, 0.8393, 0.3119]], "relaxed_in": "r²SCAN", "starting_structure": "a calculated one from the Alexandria database"}, "ground_state": {"method": "r²SCAN", "program": "dft", "energy_above_hull_meV_per_atom": 49, "band_gap_eV": 1.92, "magnetic_order": "none"}, "notes_on_the_results": {"notes": ["The gap with spin–orbit coupling is HSE06's, less the 0.01 eV that the coupling takes from the gap in r²SCAN on this structure."]}, "run_times": {"this_property": ["HSE06 single point with band energies (12 atoms, 4×4×4 k-mesh, bands at 4 k-points): 18 s on 16 vCPUs (Intel Xeon).", "r²SCAN+SOC single point with band energies (12 atoms, 4×4×4 k-mesh, with a search for the band edges over many further k-points): 12 s on 16 vCPUs (AMD EPYC).", "Together these used 8.0 vCPU-minutes.", "Of these, the runs added for a study of the band edges with spin–orbit coupling (methods run: r²SCAN+SOC) used 3.2 vCPU-minutes.", "A calculation may also rest on runs that weren't added for it."]}}